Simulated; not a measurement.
{"formula": "Sc2FeGa3", "space_group": "P-1", "property": "plasma frequency and Fermi velocity", "method": {"name": "r²SCAN", "program": "The DFT code and BoltzTraP2 26.3.1", "known_error": "In our tests on 28 metals, its plasma frequencies missed the measured ones by 13% in the median and were mostly too high, most of all in the magnets Fe and FeSn, at 1.7 and 2.6 times the measured."}, "notes": ["BoltzTraP2 interpolated the bands from 5866 irreducible k-points. The sums over the Fermi surface are at 300 K, without spin–orbit coupling. The plasma frequency is Drude's, unscreened. All electrons are taken to have one mean free path λ, which isn't calculated. Correlations that make electrons heavier are left out.", "These are the figures of the magnetic order that is given, and can change much with that order.", "The remaining notes are on the crystal's structure and ground state.", "r²SCAN puts the magnetic metals Cr, Fe and Co too low in energy beside many of their compounds, so one that has been made can seem unstable, most of all where that element is among its competing phases.", "r²SCAN can give a metal moments that are too large, or that the real one lacks, and can choose the wrong order."], "structure": {"cell": {"a": 5.381, "b": 5.388, "c": 7.999, "alpha": 103.81, "beta": 104.03, "gamma": 105.27}, "sites": [["Sc", "2i", 0.2175, 0.2806, 0.4968], ["Sc", "2i", 0.2366, 0.7468, 0.9809], ["Fe", "2i", 0.3924, 0.8912, 0.6657], ["Ga", "2i", 0.1835, 0.1714, 0.8279], ["Ga", "2i", 0.2141, 0.7133, 0.3366], ["Ga", "2i", 0.3446, 0.3302, 0.1703]], "relaxed_in": "r²SCAN", "starting_structure": "a calculated one from the Alexandria database"}, "values": {"plasma_frequency_eV": 1.75, "rms_fermi_velocity_1e5_m_per_s": 1.92, "resistivity_times_mean_free_path_1e-16_ohm_m2": 34.1, "lowest_plasma_frequency_eV": 1.43, "highest_plasma_frequency_eV": 2.13, "resistivity_times_mean_free_path_along_best_axis_1e-16_ohm_m2": 25.8, "resistivity_times_mean_free_path_along_worst_axis_1e-16_ohm_m2": 45.5}, "ground_state": {"method": "r²SCAN", "program": "dft", "energy_above_hull_meV_per_atom": 38, "magnetic_order": "antiferromagnetic"}, "notes_on_the_results": {"notes": ["The plasma frequency is 2.13 eV at 19° from [110], 1.63 at 30° from [1−11] and 1.43 at 16° from [011], with a root mean square of 1.75. On their own k-mesh, these sums have 0.54 states per eV and atom at the Fermi level.", "The resistivity times λ is 25.8 × 10⁻¹⁶ Ω m² at 19° from the normal to the ac plane, 36.6 at 32° from [1−11] and 45.5 at 19° from [011], with a harmonic mean of 34.1.", "The remaining notes are on the crystal's structure and ground state.", "The crystal's relaxation began in space group Fmmm with 12 atoms in the primitive cell, and didn't keep that symmetry."]}, "run_times": {"this_property": ["r²SCAN single point with band energies, 25 runs (24 atoms, 216 k-points, spin-polarised): from 72 s (bands at 98 k-points) to 7.7 min (bands at 489 k-points) on 16 vCPUs, summing to 88 min.", "BoltzTraP2, band interpolation and Boltzmann transport, 4 runs (24 atoms, 20 bands): from 3 s (266 irreducible k-points) to 49 s (2,114 irreducible k-points) on 4 vCPUs (AMD EPYC), summing to 73 s.", "BoltzTraP2, band interpolation and Boltzmann transport (24 atoms, 20 bands, 5,866 irreducible k-points): 81 s on 32 vCPUs (AMD EPYC).", "Together these used 24 vCPU-hours."]}}